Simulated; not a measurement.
{"formula": "Sc5Al2", "space_group": "R-3m", "property": "electric field gradients and quadrupole couplings", "method": {"name": "r²SCAN", "program": "dft", "known_error": "In our tests on 74 crystals, 83 quadrupole couplings of various elements lay typically 10% from the measured ones, and within 25% four times in five, though small ones can be far off."}, "notes": ["The gradients are for atoms at rest. Vzz is the tensor's principal value of largest size. A coupling is the size of eQVzz/h, for the isotope's tabulated quadrupole moment Q (Stone, IAEA, INDC(NDS)-0833, 2021). A site's number counts its element's sites in the structure's order."], "caution": "Some of these results are doubtful; see the notes after them.", "structure": {"cell": {"a": 4.905, "c": 21.677}, "sites": [["Sc", "3a", 0, 0, 0], ["Sc", "6c", 0, 0, 0.1512], ["Sc", "6c", 0, 0, 0.4215], ["Al", "6c", 0, 0, 0.2825]], "relaxed_in": "r²SCAN", "starting_structure": "a calculated one from the Alexandria database"}, "values": {"sites": {"Sc1": {"Vzz_1e21_V_per_m2": -0.23, "asymmetry": 0.0, "isotope": "45Sc", "quadrupole_coupling_size_MHz": 1.2, "highest_NQR_line_MHz": 0.257}, "Sc2": {"Vzz_1e21_V_per_m2": -2.51, "asymmetry": 0.0, "isotope": "45Sc", "quadrupole_coupling_size_MHz": 13.4, "highest_NQR_line_MHz": 2.86}, "Sc3": {"Vzz_1e21_V_per_m2": -1.59, "asymmetry": 0.0, "isotope": "45Sc", "quadrupole_coupling_size_MHz": 8.47, "highest_NQR_line_MHz": 1.81}, "Al": {"Vzz_1e21_V_per_m2": -0.05, "asymmetry": 0.0, "Vzz_axis": "along c (towards a neighbouring Sc)", "isotope": "27Al", "quadrupole_coupling_size_MHz": 0.183, "highest_NQR_line_MHz": 0.055}}}, "ground_state": {"method": "r²SCAN", "program": "dft", "energy_above_hull_meV_per_atom": 62, "magnetic_order": "none"}, "notes_on_the_results": {"notes": ["By Löwdin's projections, Al's p orbital along the axis of Vzz holds 0.93 electrons, and the two across it 0.95 each on average. These counts move charge from anions to cations, so they compare only between sites with like neighbours, and to about 0.03 electron. In our tests an imbalance of under 0.2 electron followed the gradient poorly.", "At Sc1, Sc2 and Sc3, a coarser mesh of k-points may change the gradient by up to a quarter, or by 0.04 × 10²¹ V/m² where it is small."]}, "run_times": {"this_property": ["r²SCAN single point with electric field gradients (7 atoms, 2,916 k-points): 10 s on 16 vCPUs (AMD EPYC).", "r²SCAN single point with electric field gradients (7 atoms, 1,323 k-points): 14 s on 4 vCPUs (AMD EPYC).", "r²SCAN single point (7 atoms, 700 k-points): 14 s on 4 vCPUs (AMD EPYC).", "Together these used 4.5 vCPU-minutes."]}}